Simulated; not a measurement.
{"formula": "Cd4ZnTe5", "space_group": "R3m", "property": "doping limits", "method": {"name": "r²SCAN+rVV10 supercells of the charged native defects, at one k-point, corrected for their size, and set against HSE06's band edges", "program": "VASP 6.6.1, with our DFT code for the band edges and the permittivity, and pydefect 0.10.1 for the correction", "known_error": "Where two crystals' limits differed by 0.75 eV or more, the one with the lower value had reached the higher measured carrier density in 26 of 26 p-type pairs, mostly against three oxides, and 36 of 47 n-type ones, and in wide gaps the limits can be too hopeful by 0.7 eV or more."}, "notes": ["A limit is the Fermi level at which the first of these native defects costs nothing, and says nothing of whether a dopant dissolves or is shallow.", "The remaining notes are on the crystal's structure and ground state.", "Without spin–orbit coupling, a narrow gap in r²SCAN+rVV10 of a compound of Sb, Te, Hg or Tl can be too wide as well as too narrow.", "With spin–orbit coupling a gap in r²SCAN+rVV10 is usually too narrow, so it needn't be nearer the real one than the gap without."], "caution": "Some of these results are doubtful; see the notes after them.", "structure": {"cell": {"a": 4.543, "c": 55.94}, "sites": [["Cd", "3a", 0, 0, 0], ["Cd", "3a", 0, 0, 0.1969], ["Cd", "3a", 0, 0, 0.4015], ["Cd", "3a", 0, 0, 0.5985], ["Zn", "3a", 0, 0, 0.7997], ["Te", "3a", 0, 0, 0.1465], ["Te", "3a", 0, 0, 0.3512], ["Te", "3a", 0, 0, 0.5482], ["Te", "3a", 0, 0, 0.7526], ["Te", "3a", 0, 0, 0.9497]], "relaxed_in": "r²SCAN+rVV10", "starting_structure": "a calculated one from the Alexandria database"}, "values": {"host_band_gap_eV": 1.57, "p_type_limit_above_valence_band_eV": -0.38, "n_type_limit_below_conduction_band_eV": -0.14, "growth_for_these_limits": "the best for each doping"}, "ground_state": {"method": "r²SCAN+rVV10", "program": "our DFT code", "energy_above_hull_meV_per_atom": 14, "magnetic_order": "none"}, "notes_on_the_results": {"notes": ["The limits are from vacancies of Cd, Zn and Te; interstitial Cd, Zn and Te; the antisites Te on Cd, Te on Zn, Cd on Te and Zn on Te. Of the sites of Cd and Te, only three each were calculated. Net charges are in brackets, with any spin. With its electrons paired, each is taken at its usual charges, or, if it has none, at growing charges of both signs, up to one that is too great for it, and beyond 4 only as far as its ions' full charges lead. Unpaired electrons are tried where one of those states has a level for them. A listed state needn't be the defect's stable one anywhere in the gap, and at a high charge may include carriers that the host traps beside it. The supercell has 70 atoms, and its images lie 12.0 Å apart. There, at one mean-value k-point, away from Γ, VASP relaxed 91 defect structures with PBEsol, and then, with r²SCAN+rVV10, each defect's best at each charge that it held. A relaxation stops, often at its first step in the second functional, once it is predicted to gain under 4 meV more in the first or 8 meV in the second, and that gain is counted. One that runs out of steps may have up to 50 meV left. The size correction (after Kumagai and Oba) uses a static permittivity of 10.5 to 10.7 by axis.", "Aligned by the mean electrostatic potential, HSE06's valence-band top lies 0.23 eV below r²SCAN+rVV10's, and its conduction-band bottom 0.21 eV above r²SCAN+rVV10's, whose gap is 1.14 eV with the supercell's settings. These values leave out spin–orbit coupling, which narrows the ground state's gap by 0.26 eV. The chemical potentials are bounded by the crystal's competing phases, calculated in our DFT code with r²SCAN+rVV10 at 0 K. Any lower form of its own formula is ignored. These energies put the crystal 14 meV per atom above its competing phases of other formulas, which is within the functional's error, so it is taken as level with them, which narrows the chemical potentials' range or fixes them.", "p-type limit: −0.38 eV, counted from the valence-band top into the gap, and so inside the band. Only with the Fermi level there would interstitial Zn (2+), Te on Zn (2+) and interstitial Cd (2+) cost nothing. This is with chemical potentials, counted from the elements at 0 K, of −1.00 eV for Cd, −1.03 eV for Zn and −0.04 eV for Te, in equilibrium with solid CdTe from the Materials Project and solid ZnTe from the Materials Project.", "In that growth, with the Fermi level at the valence-band top, the formation energies, in the order in which the donors would pin it, are 0.76 eV for interstitial Zn (2+), 0.76 eV for Te on Zn (2+), 0.77 eV for interstitial Cd (2+), 1.00 eV for Te on Cd (2+), 1.25 eV for the Te vacancy (2+), 0.79 eV for Te on Zn (+, spin 1/2), 1.14 eV for Te on Cd (+, spin 1/2), 2.44 eV for Cd on Te (2+), 2.94 eV for Zn on Te (2+), 1.87 eV for interstitial Cd (+, spin 1/2), 1.95 eV for interstitial Zn (+, spin 1/2), 3.00 eV for the Te vacancy (+, spin 1/2), 3.17 eV for Cd on Te (+, spin 1/2) and 3.70 eV for Zn on Te (+, spin 1/2). Interstitial Zn (2+) has 4 Te at 2.69 to 2.71 Å.", "n-type limit: −0.14 eV, counted from the conduction-band bottom into the gap, and so inside the band. Only with the Fermi level there would the Zn vacancy (2−) cost nothing. By HSE06's edges that is too near the edge to tell whether n-type doping is hindered. This is with chemical potentials, counted from the elements at 0 K, of 0.00 eV for Cd, −0.03 eV for Zn and −1.03 eV for Te, in equilibrium with elemental Cd, solid CdTe from the Materials Project and solid ZnTe from the Materials Project.", "In that growth, with the Fermi level at the conduction-band bottom, the formation energies, in the order in which the acceptors would pin it, are 0.28 eV for the Zn vacancy (2−), 0.37 eV for the Cd vacancy (2−), 1.15 eV for the Te vacancy (2−), 1.93 eV for Zn on Te (2−), 1.96 eV for Cd on Te (2−), 3.09 eV for Zn on Te (3−, spin 1/2), 4.27 eV for Zn on Te (4−), 4.33 eV for Cd on Te (4−), 2.54 eV for interstitial Te (2−), 1.39 eV for the Te vacancy (−, spin 1/2), 1.51 eV for the Zn vacancy (−, spin 1/2), 1.53 eV for the Cd vacancy (−, spin 1/2), 1.80 eV for Cd on Te (−, spin 1/2), 1.89 eV for Zn on Te (−, spin 1/2) and 2.82 eV for interstitial Te (−, spin 1/2). Where a defect costs more at a greater charge, by these energies it never takes that charge with the Fermi level in the gap. Around the Zn vacancy (2−), its 4 nearest Te (at first 2.64 to 2.73 Å away) move by up to 0.3 Å inwards.", "Te on Cd (4+), Te on Cd (3+), Te on Zn (4+), Te on Zn (3+), Cd on Te (4+), Cd on Te (3+), Zn on Te (4+) and Zn on Te (3+) are left out, since each doesn't hold that charge here, and takes electrons from the valence band or from distant atoms. Cd on Te (3−) is left out, since it doesn't hold that charge here, and gives electrons to the conduction band or to distant atoms. Whether a defect holds a charge was tested only in PBEsol or r²SCAN, so a state that is left out might be held with the Fermi level between r²SCAN's band edge and HSE06's. Both limits lie beyond r²SCAN's own band edges, so such a state could pin the Fermi level sooner. A hole or an electron in a wide orbital that is made of a band's own states is taken to move with that band's edge from r²SCAN to HSE06. The formation energies above include that change, which is 0.23 eV for the Cd vacancy (−, spin 1/2), 0.23 eV for the Zn vacancy (−, spin 1/2), 0.41 eV for Cd on Te (4−), 0.41 eV for Zn on Te (4−) and 0.21 eV for Zn on Te (3−, spin 1/2)."]}, "run_times": {"this_property": ["Our DFT code, r²SCAN single point, 2 runs (10 atoms): 5 s (25 k-points) and 25 s (128 k-points) on 4 vCPUs.", "Our DFT code, r²SCAN single point with band energies (10 atoms, 25 k-points, bands at 35 k-points): 5 s on 16 vCPUs (AMD EPYC).", "Our DFT code, r²SCAN single point with band energies, 2 runs (10 atoms): 9 s (64 k-points, bands at 4 k-points) and 12 s (25 k-points, bands at 7 k-points) on 4 vCPUs (Intel Xeon 6975P-C).", "Our DFT code, HSE06 single point with band energies (10 atoms, 49 k-points, bands at 1 k-point): 85 s on 16 vCPUs (AMD EPYC).", "Our DFT code, r²SCAN DFPT Γ-point phonons, permittivity and Born charges with their ground state (10 atoms, 100 k-points, 200-point k-mesh for the density and further k-points of its own for the field's response): 9 s on one H100 GPU.", "pydefect, finite-size charge corrections, 120 runs: 2 to 3 s each on 4 vCPUs (AMD EPYC), summing to 5.5 min.", "Its runs, timed or not, include those on the perfect crystal, and any on an element, but not those behind its hull of competing phases."]}}